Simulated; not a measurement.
{"formula": "ScMg3Zr3", "space_group": "P6_3/m", "property": "electric field gradients and quadrupole couplings", "method": {"name": "r²SCAN", "program": "dft", "known_error": "In our tests on 74 crystals, 83 quadrupole couplings of various elements lay typically 10% from the measured ones, and within 25% four times in five, though small ones can be far off."}, "notes": ["The gradients are for atoms at rest. Vzz is the tensor's principal value of largest size. A coupling is the size of eQVzz/h, for the isotope's tabulated quadrupole moment Q (Stone, IAEA, INDC(NDS)-0833, 2021)."], "caution": "Some of these results are doubtful; see the notes after them.", "values": {"sites": {"Sc": {"Vzz_1e21_V_per_m2": 0.95, "asymmetry": 0.0, "Vzz_axis": "along c", "isotope": "45Sc", "quadrupole_coupling_size_MHz": 5.04, "highest_NQR_line_MHz": 1.08}, "Mg": {"Vzz_1e21_V_per_m2": -0.61, "asymmetry": 0.11, "isotope": "25Mg", "quadrupole_coupling_size_MHz": 2.96, "highest_NQR_line_MHz": 0.885}, "Zr": {"Vzz_1e21_V_per_m2": 4.67, "asymmetry": 1.0, "isotope": "91Zr", "quadrupole_coupling_size_MHz": 19.9, "highest_NQR_line_MHz": 5.25}}}, "structure": {"cell": {"a": 8.56, "c": 5.033}, "sites": [["Sc", "2c", "1/3", "2/3", 0.25], ["Mg", "6h", 0.0483, 0.2382, 0.25], ["Zr", "6h", 0.475, 0.3739, 0.25]], "relaxed_in": "r²SCAN", "starting_structure": "a calculated one from the Alexandria database"}, "ground_state": {"method": "r²SCAN", "program": "dft", "energy_above_hull_meV_per_atom": 75, "magnetic_order": "none"}, "notes_on_the_results": {"notes": ["At Mg and Zr, a coarser mesh of k-points may change the gradient by up to a quarter, or by 0.04 × 10²¹ V/m² where it is small.", "Where the asymmetry is near 1, Vzz's sign and axis say little."]}, "run_times": {"this_property": ["r²SCAN single point with electric field gradients, 2 runs (14 atoms): 11 s (360 k-points) and 16 s (832 k-points) on 16 vCPUs (AMD EPYC)."]}}